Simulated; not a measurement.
{"formula": "Mg5AuZn2", "space_group": "I4/mcm", "property": "electric field gradients and quadrupole couplings", "method": {"name": "r²SCAN", "program": "dft", "known_error": "These runs use's own PAW data, which differ from the ground state's."}, "notes": ["The gradients are for atoms at rest. Vzz is the tensor's principal value of largest size. A coupling is the size of eQVzz/h, for the isotope's tabulated quadrupole moment Q (Stone, IAEA, INDC(NDS)-0833, 2021). A site's number counts its element's sites in the structure's order.", "Spin–orbit coupling is left out, which can move the gradients at and beside Au. In our tests it moved some heavy elements' by next to nothing, and Bi's in Bi₂Se₃ by over half."], "caution": "Some of these results are doubtful; see the notes after them.", "structure": {"cell": {"a": 6.953, "c": 12.6}, "sites": [["Mg", "4c", 0, 0, 0], ["Mg", "16l", 0.1701, 0.6701, 0.1509], ["Au", "4a", 0, 0, 0.25], ["Zn", "8h", 0.3751, 0.8751, 0]], "relaxed_in": "r²SCAN", "starting_structure": "a calculated one from the Alexandria database"}, "values": {"sites": {"Mg1": {"Vzz_1e21_V_per_m2": 1.01, "asymmetry": 0.0, "isotope": "25Mg", "quadrupole_coupling_size_MHz": 4.84, "highest_NQR_line_MHz": 1.45}, "Mg2": {"Vzz_1e21_V_per_m2": 0.86, "asymmetry": 0.3, "isotope": "25Mg", "quadrupole_coupling_size_MHz": 4.16, "highest_NQR_line_MHz": 1.23}, "Au": {"Vzz_1e21_V_per_m2": 9.06, "asymmetry": 0.0, "Vzz_axis": "along c (towards a neighbouring Mg)", "isotope": "197Au", "quadrupole_coupling_size_MHz": 120, "highest_NQR_line_MHz": 59.9}, "Zn": {"Vzz_1e21_V_per_m2": -4.1, "asymmetry": 0.11, "isotope": "67Zn", "quadrupole_coupling_size_MHz": 12.1, "highest_NQR_line_MHz": 3.62}}}, "ground_state": {"method": "r²SCAN", "program": "dft", "energy_above_hull_meV_per_atom": 56, "magnetic_order": "none"}, "notes_on_the_results": {"notes": ["By Löwdin's projections in the DFT code, Au's d orbitals hold 9.83 electrons, and dxy + dx²−y² − (dxz + dyz)/2 − dz² is −0.01, with z along the axis of Vzz. These counts move charge from anions to cations, so they compare only between sites with like neighbours, and to about 0.03 electron. A positive imbalance makes Vzz more positive, but uneven p orbitals, which aren't counted, often outweigh it.", "The gradient at Au is less sure than the known error says. Those of linear gold(I) were 11 to 38% too small, and those of square-planar gold(III) up to 1.9 mm/s off, most of all where the measured one is near zero.", "At Mg1, Mg2 and Zn, a coarser mesh of k-points may change the gradient by up to a quarter, or by 0.04 × 10²¹ V/m² where it is small."]}, "run_times": {"this_property": ["r²SCAN single point with electric field gradients (16 atoms, 600 k-points): 52 s on 4 vCPUs (Intel Xeon).", "r²SCAN single point with electric field gradients on a coarser k-mesh as a check (16 atoms, 288 k-points): 28 s on 4 vCPUs (Intel Xeon).", "r²SCAN single point (16 atoms, 288 k-points): 44 s on 4 vCPUs (AMD EPYC).", "Together these used 8.3 vCPU-minutes."]}}